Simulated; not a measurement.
{"formula": "Na2Ti2Sb2O", "space_group": "I4/mmm", "property": "relaxed structure and ground state", "method": {"name": "AM05", "program": "VASP 6.6.1", "in_general": "The crystal is relaxed with density functional theory in VASP, a plane-wave PAW code, using AM05, a GGA functional, with spin. DFT starts from a learned potential's guess (PET-MAD or PET-OMat) where that lies near the starting structure, and from the starting structure too where the guess goes far. A few collinear magnetic orders are tried wherever a moment survives, and the relaxation keeps the starting symmetry unless such an order lowers it. All this is at 0 K, for perfectly ordered crystals, without zero-point energy, spin–orbit coupling, a Hubbard U or long-range dispersion forces. VASP gives the energies, forces and stresses, and our own optimiser moves the atoms and the cell, with the stress corrected for the finite cutoff."}, "structure": {"cell": {"a": 4.093, "c": 16.756}, "sites": [["Na", "4e", 0, 0, 0.1833], ["Ti", "4c", 0, 0.5, 0], ["Sb", "4e", 0, 0, 0.3803], ["O", "2a", 0, 0, 0]], "relaxed_in": "AM05", "starting_structure": "a measured one from the Crystallography Open Database", "before_relaxation": {"space_group": "I4/mmm", "cell": {"a": 4.153, "c": 16.56}, "sites": [["Na", "4e", 0, 0, 0.1812], ["Ti", "4c", 0, 0.5, 0], ["Sb", "4e", 0, 0, 0.3785], ["O", "2a", 0, 0, 0]]}}, "values": {"volume_Å3_per_atom": 20.05, "density_g_per_cm3": 4.75, "band_gap_eV": 0.0, "magnetic_order": "none"}, "measured": ["Measured at an unlisted temperature: a = 4.153 Å and c = 16.560 Å (Ozawa et al., Journal of Solid State Chemistry 153, 275, 2000; COD 1521710). The relaxed volume is 1.7% smaller. In the measured cell, the relaxed fractional coordinates put every atom within 0.04 Å of its measured place."], "notes_on_the_results": {"notes": ["Relaxed Na₂Ti₂Sb₂O: space group I4/mmm, 7 atoms in the primitive cell, 20.05 Å³ per atom, 4.75 g/cm³", "Neighbours: Na has 1 O at 3.07 Å and 5 Sb (4 at 3.08 and 1 at 3.30 Å). Ti has 2 O at 2.05 Å (180° apart), 4 Sb at 2.87 Å and 4 Ti at 2.89 Å. Sb has 4 Ti at 2.87 Å and 5 Na (4 at 3.08 and 1 at 3.30 Å). O has 4 Ti at 2.05 Å and 2 Na at 3.07 Å [OTi₄ square]. The shortest Na–Na distance is 3.66 Å and Na–Ti 3.69 Å.", "Elemental O couldn't be calculated in AM05, so there is no formation energy.", "Magnetism: no moments survive from a start with parallel spins. The first, coarse run had moments, which died in the relaxation.", "Band gap (AM05): none, so it is a metal. The density of states at the Fermi level, averaged over about 0.1 eV, is 0.60 per eV per atom."]}, "run_times": {"this_calculation": ["VASP, AM05 single point, 2 runs (7 atoms): 39 s (75 k-points, spin-polarised, light settings) and 49 s (400 k-points) on 16 vCPUs.", "The learned potential PET-OMat, finite-difference Hessian to precondition DFT's relaxation, 3 runs (7 atoms): 7 to 11 s each on 4 vCPUs, summing to 26 s.", "VASP, AM05 relaxation, 3 runs (7 atoms): from 1.8 min (400 k-points, 3 steps) to 5.0 min (147 k-points, spin-polarised, 4 steps) on 16 vCPUs, summing to 9.8 min.", "VASP, AM05 single point with band energies (7 atoms, 400 k-points, bands at 87 k-points): 84 s on 16 vCPUs (Intel Xeon).", "Together these used 3.4 vCPU-hours."]}}